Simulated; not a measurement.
{"formula": "BiFeO3", "space_group": "P4mm", "property": "relaxed structure and formation energy", "method": {"name": "r²SCAN+U (U = 2.5 eV on Fe)", "program": "dft", "known_error": "On oxides and halides with a U in our tests, it missed measured formation enthalpies by 0.03 eV per atom and volumes by 1% on average. Its competing phases and elements may have used one too. Put on one zero, their energies agreed within 0.13 meV per atom in nine of ten, but about one magnetic run in fifty ended in another state."}, "notes": ["A learned potential took the relaxation's first steps, and DFT finished it. No distortion of lower symmetry was looked for, except any that an order of spins or orbitals brings, so the crystal may be unstable against one.", "The values with spin–orbit coupling rest on a further run, with no atom moved and the spins started along c. All the others leave it out. In our tests on four compounds of Pb, formation energies lay 0.12 eV per atom below measured enthalpies on average without the coupling, and 0.03 below with it.", "The hull is built from a list of measured and predicted phases of these elements, in the same method. Most of those were relaxed by a learned potential and then loosely by DFT, which in a few left the potential's cell as it was.", "The energies of the metals with a U, and of O₂, F₂ and Cl₂, each have a shift that is fitted to measured formation enthalpies.", "A label such as O1 counts that element's sites, in the structure's order.", "The formation energy is relative to rhombohedral Bi, Fe's fitted energy and O₂'s fitted energy.", "The relaxed crystal is itself among the listed phases, one from the Materials Project.", "Its gap is called direct or indirect in the zone of the magnetic cell, which is twice as large as the crystal's primitive cell and folds its bands.", "In our tests on oxides, the gap in r²SCAN with a U missed measured ones by 0.5 eV on average, and was about as often too wide as too narrow.", "With spin–orbit coupling a gap in r²SCAN+U is usually too narrow, so it needn't be nearer the real one than the gap without.", "r²SCAN+U can choose the wrong magnetic order, or give one to a crystal that really has none."], "values": {"formation_energy_eV_per_atom": -1.519, "energy_above_hull_meV_per_atom": 19, "band_gap_eV": 2.1, "gap_is_direct": false, "least_direct_gap_eV": 2.38, "density_g_per_cm3": 7.83, "volume_Å3_per_atom": 13.26, "magnetic_order": "antiferromagnetic", "kind_of_order_is_decided_in_this_method": true, "net_moment_μB_per_formula_unit": 0.0, "formation_energy_with_spin_orbit_eV_per_atom": -1.423, "band_gap_with_spin_orbit_eV": 1.83, "dimensions_of_bonding": 3, "is_polar": true, "nearest_neighbours_Å": {"Fe–O": 1.83, "Bi–O": 2.3}, "neighbours": {"Bi": "8 O (4 at 2.30 and 4 at 2.78 Å)", "Fe": "5 O (1 at 1.83 and 4 at 1.99 Å) [FeO₅ square pyramid]", "O1": "1 Fe at 1.83 Å and 4 Bi at 2.78 Å", "O2": "2 Fe at 1.99 Å (138° apart) and 2 Bi at 2.30 Å"}, "shortest_distances_of_other_pairs_Å": {"Bi–Fe": 3.34, "Bi–Bi": 3.72, "Fe–Fe": 3.72}, "lowest_mixture_of_other_formulas": [{"formula": "Bi2O3", "space_group": "P2_1/c", "share_of_atoms": 0.5, "formation_energy_eV_per_atom": -1.373, "structure_is_from": "the Materials Project"}, {"formula": "Fe2O3", "space_group": "R-3c", "share_of_atoms": 0.5, "formation_energy_eV_per_atom": -1.703, "structure_is_from": "the Materials Project"}], "energy_above_that_mixture_meV_per_atom": 19}, "measured": ["Measured on BiFeO3 (rhombohedral R3c): density 8.33 g/cm³ (powder, X-ray density, XRD Rietveld).", "Measured on BiFeO3 (R3c): density 8.4 g/cm³.", "Measured on BiFeO3 (perovskite): saturation moment per atom 0.01 μB (in a saturating field, 5 K, weak ferromagnetism of canted antiferromagnet, epitaxial film, SQUID magnetometry).", "Measured on FeBiO3 (R3c): volume 12.47 Å³/atom (295 K, diffraction)."], "structure": {"cell": {"a": 3.721, "c": 4.788}, "sites": [["Bi", "1a", 0, 0, 0], ["Fe", "1b", 0.5, 0.5, 0.4299], ["O", "1b", 0.5, 0.5, 0.8123], ["O", "2c", 0.5, 0, 0.2826]], "relaxed_in": "r²SCAN+U (U = 2.5 eV on Fe)", "before_relaxation": {"source": "a calculated one from the Open Quantum Materials Database", "space_group": "P4mm", "cell": {"a": 3.707, "c": 4.778}, "sites": [["Bi", "1a", 0, 0, 0], ["Fe", "1b", 0.5, 0.5, 0.4378], ["O", "1b", 0.5, 0.5, 0.8201], ["O", "2c", 0.5, 0, 0.2868]]}}, "notes_on_the_results": {"notes": ["Through its 8 O, Bi shares faces with 4 Bi, edges with 4 Fe, and corners with 4 Bi and 4 Fe. Through its 5 O, Fe shares edges with 4 Bi, and corners with 4 Bi and 4 Fe (Fe–O–Fe 138°).", "The strongest bonds, judged by their lengths, form layers, but the longer bonds between those, of which the shortest is Bi–O at 2.78 Å, add up to enough for the network to count as three-dimensional.", "Another structure of this formula, a measured one (COD 2102909) in space group R3c, lies 15 meV per atom below the crystal. That structure has a formation energy of −1.534 eV per atom and 12.5 Å³ per atom, and is listed with 10 atoms in its primitive cell. On its own mesh of k-points, that structure's gap is 2.6 eV in r²SCAN+U (a full calculation may find another magnetic order, and a gap that differs by about 1 eV).", "Occupations of the d shells' natural orbitals, out of 1 for each spin, with U = 2.5 eV on Fe: Fe, majority 1.00, 0.99 × 4 and minority 0.24, 0.23, 0.17 × 2, 0.06."]}, "run_times": {"relaxation_and_ground_state": ["r²SCAN+U single point, 13 runs: from 5 s (5 atoms, 150 k-points, spin-polarised) to 14 s (20 atoms, 36 k-points, spin-polarised, light settings) on 4 vCPUs, summing to 2.2 min.", "r²SCAN+U relaxation, 3 runs (spin-polarised): from 9 s (10 atoms, 75 k-points, 7 steps) to 19 s (10 atoms, 72 k-points, 7 steps) on 4 vCPUs, summing to 38 s.", "r²SCAN+U relaxation, 3 runs (spin-polarised): from 5 s (5 atoms, 588 k-points, 2 steps) to 13 s (20 atoms, 36 k-points, 7 steps) on 16 vCPUs (AMD EPYC), summing to 28 s.", "r²SCAN+U single point with band energies (10 atoms, 288 k-points, bands at 54 k-points, spin-polarised): 11 s on 16 vCPUs (AMD EPYC).", "r²SCAN+U single point with band energies, 2 runs (10 atoms, spin-polarised): 12 s (48 k-points, bands at 11 k-points) and 19 s (288 k-points, bands at 6 k-points) on 4 vCPUs (AMD EPYC).", "r²SCAN+U+SOC single point with band energies (10 atoms, 48 k-points, bands at 11 k-points): 79 s on 4 vCPUs (AMD EPYC).", "r²SCAN+U+SOC single point with band energies (10 atoms, 48 k-points, with a search for the band edges over many further k-points): 69 s on 16 vCPUs (AMD EPYC).", "Together these used 47 vCPU-minutes."]}}